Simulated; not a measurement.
{"formula": "Na6Ge2S7", "space_group": "C2/c", "property": "relaxed structure and formation energy", "method": {"name": "r²SCAN", "program": "dft", "known_error": "On compounds other than oxides and halides in our tests, it missed measured formation enthalpies by 0.06 eV per atom and volumes by 1.6% on average. Its competing phases and elements may have used any of our builds. Put on one zero, their energies agreed within 0.13 meV per atom in nine of ten, but about one magnetic run in fifty ended in another state."}, "notes": ["A learned potential took the relaxation's first steps, and DFT finished it. No distortion of lower symmetry was looked for, except any that an order of spins or orbitals brings, so the crystal may be unstable against one.", "The hull is built from a list of measured and predicted phases of these elements, in the same method. Most of those were relaxed by a learned potential and then loosely by DFT, which in a few left the potential's cell as it was.", "A label such as Na1 counts that element's sites, in the structure's order.", "The formation energy is relative to bcc Na, diamond Ge and orthorhombic S₈.", "Our list of phases has no other structure of this formula, so none was compared.", "The gap in r²SCAN is typically 20 to 30% too narrow, by our tests."], "values": {"formation_energy_eV_per_atom": -1.096, "energy_above_hull_meV_per_atom": 0, "cohesive_energy_eV_per_atom": 3.42, "band_gap_eV": 3.06, "gap_is_direct": true, "least_direct_gap_eV": 3.06, "density_g_per_cm3": 2.44, "volume_Å3_per_atom": 23.04, "magnetic_order": "none", "dimensions_of_bonding": 3, "is_polar": false, "nearest_neighbours_Å": {"Ge–S": 2.19, "Na–S": 2.72}, "neighbours": {"Na1": "6 S (2 at 2.76, 2 at 2.96 and 2 at 3.09 Å) [NaS₆ octahedron, uneven bonds, angles 79 to 101°]", "Na2": "4 S (2 at 2.72 and 2 at 2.78 Å) [NaS₄, with angles of 81, 100, 102 and 142°]", "Na3": "6 S at 2.85 to 3.29 Å", "Na4": "6 S (4 at 2.85 to 2.93 and 2 at 3.33 to 3.41 Å)", "Ge": "4 S at 2.19 to 2.27 Å [GeS₄ tetrahedron, angles 98 to 114°]", "S1": "2 Ge at 2.27 Å (113° apart) and 4 Na (2 at 3.29 and 2 at 3.41 Å)", "S2 and S4": "1 Ge at 2.19 to 2.22 Å and 5 Na at 2.72 to 3.10 Å", "S3": "1 Ge at 2.20 Å and 5 Na (4 at 2.78 to 2.96 and 1 at 3.33 Å)"}, "shortest_distances_of_other_pairs_Å": {"Na–Ge": 3.38, "Na–Na": 3.77, "Ge–Ge": 3.8}, "lowest_mixture_of_other_formulas": [{"formula": "Na4GeS4", "space_group": "P-42_1c", "share_of_atoms": 0.6, "formation_energy_eV_per_atom": -1.14, "structure_is_by_analogy": true}, {"formula": "Na2GeS3", "space_group": "P2_1/c", "share_of_atoms": 0.4, "formation_energy_eV_per_atom": -1.001, "structure_is_from": "the Materials Project"}], "energy_above_that_mixture_meV_per_atom": -12}, "measured": ["Measured at an unlisted temperature: a = 9.094 Å, b = 10.437 Å, c = 15.100 Å and β = 105.10° (Revue de Chimie Minerale 11, 13, 1974; COD 1537471). The relaxed volume is 0.1% smaller. In the measured cell, the relaxed fractional coordinates put every atom within 0.03 Å of its measured place.", "Measured: volume 23.06 Å³/atom (diffraction)."], "structure": {"cell": {"a": 9.084, "b": 10.458, "c": 15.064, "beta": 105}, "sites": [["Na", "4a", 0, 0, 0], ["Na", "4e", 0, 0.078, 0.25], ["Na", "8f", 0.1156, 0.3541, 0.5743], ["Na", "8f", 0.2287, 0.222, 0.8616], ["Ge", "8f", 0.1569, 0.4183, 0.3612], ["S", "4e", 0, 0.5379, 0.25], ["S", "8f", 0.0519, 0.2423, 0.3947], ["S", "8f", 0.1318, 0.1248, 0.679], ["S", "8f", 0.1969, 0.4372, 0.9727]], "relaxed_in": "r²SCAN", "before_relaxation": {"source": "a measured one from the Crystallography Open Database", "space_group": "C2/c", "cell": {"a": 9.094, "b": 10.437, "c": 15.1, "beta": 105.1}, "sites": [["Na", "4a", 0, 0, 0], ["Na", "4e", 0, 0.0785, 0.25], ["Na", "8f", 0.1151, 0.3546, 0.5743], ["Na", "8f", 0.2283, 0.2217, 0.8612], ["Ge", "8f", 0.1564, 0.4189, 0.3603], ["S", "4e", 0, 0.5384, 0.25], ["S", "8f", 0.0521, 0.2433, 0.3935], ["S", "8f", 0.1339, 0.1242, 0.6799], ["S", "8f", 0.1976, 0.4381, 0.9711]]}}, "notes_on_the_results": {"notes": ["Through its 4 to 6 S, each Na shares faces with 0 to 2 Na, edges with 4 to 10 Na and 0 to 3 Ge, and corners with 4 to 8 Na (Na–S–Na 83 to 173°) and 1 to 5 Ge. Through its 4 S, Ge shares edges with 5 Na, and corners with 9 Na and 1 Ge (Ge–S–Ge 113°).", "The relaxed crystal is itself among the listed phases, one from the Materials Project, and the Materials Project or the COD lists a sample in its space group.", "No moments survive from a start with parallel spins.", "The band gap is direct, at Γ. The valence bands are as high at a point near k = (0, 0.53, 0), to within 0.01 eV. Here k is in the reciprocal axes of the conventional cell."]}, "run_times": {"relaxation_and_ground_state": ["The learned potential PET-MAD, first guess at the structure, which DFT may not use (30 atoms): 18 s on 4 vCPUs (AMD EPYC).", "r²SCAN single point, 2 runs (30 atoms): 12 s (18 k-points, spin-polarised) and 13 s (72 k-points) on 16 vCPUs (AMD EPYC).", "r²SCAN relaxation (30 atoms, 18 k-points, 5 steps): 18 s on 16 vCPUs (AMD EPYC).", "r²SCAN single point with band energies, 3 runs (30 atoms, 18 k-points): from 8 s (bands at 14 k-points) to 20 s (bands at 59 k-points) on 16 vCPUs (AMD EPYC), summing to 42 s.", "Together these used 24 vCPU-minutes."]}}